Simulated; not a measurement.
{"formula": "BiFe(AsO4)2", "space_group": "I-4m2", "property": "magnetic ordering temperature, exchange couplings and magnons", "method": {"name": "r²SCAN+U (U = 2.5 eV on Fe) fit to collinear orders' energies, with a classical Monte Carlo", "program": "The DFT code and UppASD 6.0.2", "known_error": "On oxides and fluorides with a U it was mostly too low, and came within a quarter of the measured ordering temperature for 7 of 9 in our first test but only 1 of 11 in a second, where it gave 0.1 to 2 times the measured one, and it was far too high for a ferromagnetic iodide."}, "notes": ["The couplings are from the energies of collinear orders, with the relaxed crystal held. 6 runs were made, in cells of up to 24 atoms. The k-meshes have 54 to 75 points.", "They are fitted to E = −Σ J e·e over pairs of unit vectors, so a positive J favours parallel spins. There are 3 couplings, out to 7.0 Å, which take in those of longer bonds. They have as many terms as there are energies, so nothing tests the fit.", "The magnons are from linear spin-wave theory without anisotropy.", "The Curie–Weiss temperature is much rougher than an ordering temperature, and can have the wrong sign where couplings compete.", "A coupling's neighbours are the number of such pairs that an atom of its first site has, on average.", "With the same couplings, quantum spins S would have mean-field and Curie–Weiss temperatures (S + 1)/S times as large as these classical ones.", "With a U the couplings and magnons may still be too strong. Classical spins order too low, which can hide that in the temperature.", "The values leave out spin–orbit coupling.", "The remaining notes are on the crystal's structure and ground state.", "In our tests on oxides, the gap in r²SCAN with a U missed measured ones by 0.5 eV on average, and was about as often too wide as too narrow.", "r²SCAN+U can choose the wrong magnetic order, or give one to a crystal that really has none."], "values": {"neel_temperature_K": 28, "mean_field_temperature_K": 47, "curie_weiss_temperature_K": -40, "model_keeps_the_order": true, "magnon_bandwidth_meV": 5.0, "fastest_magnon_speed_km_per_s": 3.5, "slowest_magnon_speed_km_per_s": 0.84, "mean_spins_with_what_they_induce_μB": {"Fe": 5.0}, "chief_couplings": [{"pair": "Fe–Fe", "distance_Å": 5.84, "neighbours": 8, "spins": "half opposed", "J_meV": 0.09}, {"pair": "Fe–Fe", "distance_Å": 6.18, "neighbours": 2, "spins": "parallel", "J_meV": 0.22}, {"pair": "Fe–Fe", "distance_Å": 7.01, "neighbours": 4, "spins": "opposed", "J_meV": -2.9}]}, "structure": {"cell": {"a": 7.011, "c": 6.182}, "sites": [["Bi", "2a", 0, 0, 0], ["Fe", "2c", 0, 0.5, 0.25], ["As", "2b", 0, 0, 0.5], ["As", "2d", 0, 0.5, 0.75], ["O", "8i", 0.1908, 0, 0.6696], ["O", "8i", 0.3272, 0, 0.0596]], "relaxed_in": "r²SCAN+U (U = 2.5 eV on Fe)", "starting_structure": "a calculated one from the Alexandria database"}, "ground_state": {"method": "r²SCAN+U", "program": "dft", "energy_above_hull_meV_per_atom": 133, "magnetic_order": "antiferromagnetic"}, "notes_on_the_results": {"notes": ["All of one atom's couplings add up to: Fe +12.0 meV. In such a sum each counts as positive where it favours this order. In the model, parallel spins lie 11 meV per spin above this order, with the structure held.", "In the model this order is stable against every small turn, so no spiral, canting or other order lies lower."]}, "run_times": {"this_property": ["r²SCAN+U single point, 4 runs (24 atoms, spin-polarised): from 12 s to 14 s (both of those: 63 k-points) on 16 vCPUs (AMD EPYC), summing to 52 s.", "r²SCAN+U single point, 2 runs (24 atoms, 54 k-points, spin-polarised): 23 to 24 s each on 4 vCPUs (AMD EPYC).", "UppASD, classical Heisenberg Monte Carlo temperature scan with the model's ground state and spin waves (2 spins and 14 couplings per cell, supercells of some thousands of spins): 17 s on 16 vCPUs (AMD EPYC).", "Together these used 22 vCPU-minutes."]}}